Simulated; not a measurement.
{"formula": "Tl", "space_group": "P6_3/mmc", "property": "the elastic constants, and the bulk, shear and Young's moduli", "method": {"name": "small strains, starting from the crystal as relaxed in r²SCAN", "program": "VASP 6.6.1", "run_in": "r²SCAN", "as_run": ["VASP strained the relaxed crystal, in r²SCAN."], "in_general": "The cell is strained slightly along each independent direction, its atoms are relaxed, and the elastic constants are read from the stresses, in the ground state's own method and magnetic order. The moduli are Hill's means for a dense polycrystal at 0 K. They say how a perfect crystal gives at first, and nothing of when it yields or breaks. Our DFT code, VASP or ABINIT gives the forces and stresses, and our own scripts fit the constants to them. Outside our DFT code they also relax the atoms, and they correct VASP's stress for its cutoff."}, "notes": ["VASP strained the relaxed crystal, in r²SCAN."], "values": {"bulk_modulus_in_GPa": 32, "shear_modulus_in_GPa": 6, "Young's_modulus_in_GPa": 16}, "structure": {"cell": {"a": 3.535, "c": 5.563}, "sites": [["Tl", "2c", "1/3", "2/3", 0.25]], "relaxed_in": "r²SCAN", "starting_structure": "a measured one from the Crystallography Open Database"}, "notes_on_the_results": {"notes": ["Elastic constants in GPa (atoms relaxed under strains of about 2%, x along a and y in the plane of a and b): C₁₁ = 37.1, C₁₂ = 30.6, C₁₃ = 26.8, C₃₃ = 52.0, C₄₄ = 7.3.", "A polycrystal, by Hill's mean: bulk modulus 32.5 GPa, shear modulus 5.7 GPa, Young's modulus 16.2 GPa, Poisson's ratio 0.42."]}, "run_times": {"this_calculation": ["The learned potential PET-OMat, finite-difference Hessian to precondition DFT's relaxation, 4 runs (2 atoms): 1 to 13 s each on 4 vCPUs (AMD EPYC), summing to 28 s.", "VASP, r²SCAN relaxation in a fixed cell for the elastic constants, 2 runs (2 atoms, 7,935 k-points, 1 step): 53 to 70 s each on 16 vCPUs.", "VASP, r²SCAN relaxation in a fixed cell for the elastic constants, 2 runs (2 atoms, 7,935 k-points, 3 steps): 13 to 14 min each on 32 vCPUs.", "Together these used 15 vCPU-hours."]}}